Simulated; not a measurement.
{"subject": "A step of wet etching: the Si–Si bond of SiF–Si at a corner of a ten-atom cage cut from silicon and capped with H, as on a (111) face, attacked in water by water, helped by H₃PO₄, with 3 further water molecules", "context": "The cluster is a free molecule that stands for one site of silicon, with no lattice to hold it. The etchant is met in hot phosphoric acid. Clusters and etchants are crossed systematically, so this needn't be a workable etch, and one step's rate isn't a film's etch rate.", "cluster_smiles": "F[Si:1]12[SiH2][SiH]3[SiH2][SiH]([SiH2][SiH]([SiH2]3)[SiH2:2]1)[SiH2]2", "etchant_smiles": "[OH2:3].OP(O)(O)=O", "numbered_atoms": "1 is the centre, 2 leaves it, and 3 or an atom like it attacks. Protons on N, O, S and halogens are free to move, so the names are of the starting forms.", "total_charge": 0, "method": {"search": "A learned potential (OrbMol-v2), with a correction for the solvent that we fitted to DFT, searched at random for the complexes, intermediates and saddles, with protons passing directly or by way of the other molecules. It kept only paths on which the named etchant breaks the named bond, though a water may bind the centre too, and which leave the cluster's other bonds whole. So an attack by another of the molecules, on another bond or on a capping group may be faster. Most of that search ran on a quicker network that we taught to copy the potential, which then refined the lowest. All structures are closed shells, so no path by way of radicals, or of the solid's own electrons and holes, was searched.", "structures_and_vibrations": "B3LYP-D4 in PySCF, in a C-PCM continuum of water with SMD's radii (but at least 2 Å for metals), then converged the lowest candidates, followed each saddle downhill to both its ends by relaxations in short steps, and gave the vibrations, by differences of its forces. Its basis is def2-SVP on H to F, and def2-TZVP on heavier atoms without the main groups' f functions, with diffuse functions on N, chalcogens and halogens. Every structure, vibration and energy here is from DFT or beyond. ", "energies": "Final energies are single points by PySCF, in the def2-TZVPD basis with density fitting, in SMD's continuum of water at 25 °C, with SMD18's radii for Br and I and at least 2 Å for each metal. Elements past Kr have def2's scalar-relativistic core potentials, and there is no other relativity, no spin–orbit coupling and no counterpoise correction. The second continuum is C-PCM, with 1.2 times the van der Waals radii (1.32 Å for H, and at least 2.4 Å for metals) and no surface tensions. The values in a vacuum are on the same structures. There most ions with two or more negative charges don't bind their last electrons, which only the basis holds in. CCSD(T) is a composite estimate of its basis limit in a vacuum, with ωB97M-V's solvation energy added: Hartree–Fock in quadruple zeta, MP2's correlation extrapolated from triple and quadruple zeta (both by PySCF), and Psi4's DLPNO-CCSD(T) less its local MP2 in triple zeta, with its normal cut-offs, but for a tight one on pairs and looser ones on triples. The bases are jun-cc-pV(n+d)Z for H, B to F and Al to Cl, cc-pwCVnZ for the d block, and aug-cc-pwCVnZ less its highest diffuse shell for the heavier p block, with core potentials from Cu on. The d block's outer cores and the heavier p block's d shells are correlated, and other cores are frozen. On 14 small reactions of ours, the local approximation was 0.014 eV (0.6% of their mean size) from canonical CCSD(T) on average, and at most 0.04 eV (3%), and bound every complex a little too weakly.", "charges_and_bond_orders": "Charges, Wiberg's bond orders (both in intrinsic atomic orbitals) and frontier levels are ωB97M-V's in SMD. Atoms are numbered by their lines in that point's own structure, and angles are in degrees.", "free_energies": "A free energy adds to each method's energy the zero-point and thermal terms of a rigid rotor and harmonic oscillator, with Grimme's free-rotor entropy for soft modes, at 1 mol/L. Each state is the lowest arrangement that was found for it, with no symmetry number or entropy of conformers, so values are for one bond. Changes of conformer and of hydrogen bonds, the moves of protons away from an intermediate's centre or within the reactants' and products' complexes, and a metal's uptake of water are all taken to be fast.", "barriers_and_rates": "The barrier is the largest rise in free energy along the path, from the separate reactants, their complex, or any intermediate that is reached before that rise's top. B3LYP-D4, with estimated thermal terms, judges which minima off the path are so reached. But where such a minimum seemed deep enough to raise the barrier, and its way in lay within about 30 kJ/mol of that top, ωB97M-V at 25 °C settles it for all methods. Every method's barrier is along the path that is lowest by ωB97M-V, which needn't be its own lowest. Rates are Eyring's, with no tunnelling or recrossing. The continuum is that of pure water at 25 °C at every temperature, which is a rough stand-in for a hot or concentrated bath, and its own entropy is counted in the energy. Bringing molecules together costs a gas's entropy here, so a barrier from the separate reactants probably grows too fast with temperature, by roughly 15 kJ/mol in 100 K, and these rates give no reliable activation energy."}, "known_errors": "These calculations missed their check against measurements, in every method. On 31 measured rates of molecules in water, ωB97M-V's barriers are 13 kJ/mol (17%) off on average, which is over a hundredfold in rate. It orders 49 of 53 clearly different pairs of molecules' rates rightly, but its differences are about as far off as the measured ones are large. Against 19 etch rates of Si, Ge and their compounds, each taken as one site's barrier, it's 27 kJ/mol (30%) off, and orders only 16 of 21 clear pairs rightly, so it doesn't predict selectivities. Its 22 activation energies are 30 kJ/mol (51%) too low on average. No molecule tested an oxidation, fluoride's attack on Si, or any bond of Si or Ge but Si–O, and nothing tested HfO₂, ZrO₂, a low-k film or any III–V compound but AlN. For Si–Si and Si–H bonds, ωB97M-V's barriers are 4 kJ/mol (5%) off on average against five etch rates of silicon, in baths with no oxidant. Water's own path also runs in such a bath, so a barrier above water's doesn't mean that this etchant slows the step. In our own tests, three new searches in place of the one, with an earlier and less thorough way of following them up, moved 102 barriers by 4 kJ/mol (6%) on average, 13 of them by over 10, and by at most 26. Converging and vibrating the structures again in a triple-zeta basis on every atom moved 21 smaller cases' barriers by 1.2 kJ/mol (1.4%) on average, and by at most 4. The forces leave out the grid's response. Adding it, on a finer grid, moved 34 structures' free energies by 0.3 kJ/mol on average (0.4% of a typical barrier), and by at most 3.", "separate_reactants": {"about": "The zero of every level is the cluster alone at 1 mol/L, and the etchant together with its waters at 1 mol/L, each in the continuum.", "cluster": {"centre": "Si2", "centre's_charge": 0.58, "centre's_neighbours": [{"atoms": "Si2–Si10", "group": "SiH₂(Si), which leaves", "length_ang": 2.349, "bond_order": 0.96, "charge": 0.2}, {"atoms": "Si2–F1", "group": "F", "length_ang": 1.654, "bond_order": 0.59, "charge": -0.59, "hydrogen_bonds_accepted": 0, "angle_from_the_leaving_atom": 108}, {"atoms": "Si2–Si3", "group": "SiH₂(Si)", "length_ang": 2.35, "bond_order": 0.96, "charge": 0.2, "angle_from_the_leaving_atom": 110}, {"atoms": "Si2–Si11", "group": "SiH₂(Si)", "length_ang": 2.35, "bond_order": 0.96, "charge": 0.2, "angle_from_the_leaving_atom": 110}], "highest_filled_eV": -9.364, "lowest_empty_eV": -0.008}, "etchant_with_its_waters": {"molecules": "H₃PO₄ + 4 H₂O", "highest_filled_eV": -11.133}}, "mechanism": "associative: the centre takes a new group, and the bond breaks afterwards", "lowest_path_found": [{"point": "the reactants' complex", "molecules": "Si₁₀H₁₅F + H₃PO₄ + 4 H₂O", "free_energy_at_25_C_kJ_per_mol": {"ωB97M-V": 26.8, "PBE0-D3(BJ)": 24.4, "r²SCAN-D4": 27.2, "LC-ωPBE-D3(BJ)": 24.5, "ωB97M-V in C-PCM": 37.5}, "energy_without_thermal_terms_by_ωB97M-V_kJ_per_mol": -33.0, "centre": "Si2", "centre's_charge": 0.56, "centre's_neighbours": [{"atoms": "Si2–Si10", "group": "SiH₂(Si), which leaves", "length_ang": 2.346, "bond_order": 0.97, "charge": 0.2}, {"atoms": "Si2–F1", "group": "F", "length_ang": 1.666, "bond_order": 0.58, "charge": -0.57, "hydrogen_bonds_accepted": 1, "angle_from_the_leaving_atom": 107}, {"atoms": "Si2–Si3", "group": "SiH₂(Si)", "length_ang": 2.348, "bond_order": 0.97, "charge": 0.21, "angle_from_the_leaving_atom": 112}, {"atoms": "Si2–Si11", "group": "SiH₂(Si)", "length_ang": 2.349, "bond_order": 0.97, "charge": 0.22, "angle_from_the_leaving_atom": 110}]}, {"point": "saddle 1", "what": "Between the two ends of its descents, Si2–O18 forms.", "unstable_mode_per_cm": "46i", "that_mode_mostly_changes": ["Si2–O18"], "free_energy_at_25_C_kJ_per_mol": {"ωB97M-V": 91.5, "PBE0-D3(BJ)": 91.1, "r²SCAN-D4": 87.5, "LC-ωPBE-D3(BJ)": 96.7, "ωB97M-V in C-PCM": 92.4}, "energy_without_thermal_terms_by_ωB97M-V_kJ_per_mol": 24.2, "centre": "Si2", "centre's_charge": 0.69, "centre's_neighbours": [{"atoms": "Si2–Si10", "group": "SiH₂(Si), which leaves", "length_ang": 2.408, "bond_order": 0.89, "charge": 0.14}, {"atoms": "Si2–F1", "group": "F", "length_ang": 1.768, "bond_order": 0.43, "charge": -0.6, "hydrogen_bonds_accepted": 1, "angle_from_the_leaving_atom": 150}, {"atoms": "Si2–Si3", "group": "SiH₂(Si)", "length_ang": 2.401, "bond_order": 0.89, "charge": 0.16, "angle_from_the_leaving_atom": 96}, {"atoms": "Si2–Si11", "group": "SiH₂(Si)", "length_ang": 2.345, "bond_order": 0.96, "charge": 0.18, "angle_from_the_leaving_atom": 106}, {"atoms": "Si2–O18", "group": "OH₂", "length_ang": 1.92, "bond_order": 0.42, "charge": -0.7, "hydrogen_bonds_accepted": 0, "angle_from_the_leaving_atom": 84}]}, {"point": "intermediate 1", "what": "an adduct", "molecules": "Si₁₀H₁₇OF + H₃PO₄ + 3 H₂O", "free_energy_at_25_C_kJ_per_mol": {"ωB97M-V": 75.9, "PBE0-D3(BJ)": 76.1, "r²SCAN-D4": 72.0, "LC-ωPBE-D3(BJ)": 78.2, "ωB97M-V in C-PCM": 80.6}, "energy_without_thermal_terms_by_ωB97M-V_kJ_per_mol": 17.6, "centre": "Si2", "centre's_charge": 0.75, "centre's_neighbours": [{"atoms": "Si2–Si10", "group": "SiH₂(Si), which leaves", "length_ang": 2.474, "bond_order": 0.8, "charge": 0.03}, {"atoms": "Si2–F1", "group": "F", "length_ang": 1.798, "bond_order": 0.36, "charge": -0.64, "hydrogen_bonds_accepted": 1, "angle_from_the_leaving_atom": 171}, {"atoms": "Si2–Si3", "group": "SiH₂(Si)", "length_ang": 2.357, "bond_order": 0.93, "charge": 0.17, "angle_from_the_leaving_atom": 94}, {"atoms": "Si2–Si11", "group": "SiH₂(Si)", "length_ang": 2.36, "bond_order": 0.93, "charge": 0.19, "angle_from_the_leaving_atom": 94}, {"atoms": "Si2–O18", "group": "OH₂", "length_ang": 1.797, "bond_order": 0.54, "charge": -0.69, "hydrogen_bonds_accepted": 0, "angle_from_the_leaving_atom": 89}]}, {"point": "saddle 2", "what": "Between the two ends of its descents, Si2–Si10 breaks, H39 moves from O15 to Si10 and H41 moves from O18 to O17.", "unstable_mode_per_cm": "70i", "that_mode_mostly_changes": ["Si2–Si10", "Si10–H39"], "free_energy_at_25_C_kJ_per_mol": {"ωB97M-V": 107.0, "PBE0-D3(BJ)": 106.1, "r²SCAN-D4": 104.6, "LC-ωPBE-D3(BJ)": 119.5, "ωB97M-V in C-PCM": 110.5}, "energy_without_thermal_terms_by_ωB97M-V_kJ_per_mol": 55.7, "centre": "Si2", "centre's_charge": 1.08, "centre's_neighbours": [{"atoms": "Si2–Si10", "group": "SiH₂(Si), which leaves", "length_ang": 3.561, "bond_order": 0.11, "charge": -0.33}, {"atoms": "Si2–F1", "group": "F", "length_ang": 1.665, "bond_order": 0.56, "charge": -0.61, "hydrogen_bonds_accepted": 0, "angle_from_the_leaving_atom": 165}, {"atoms": "Si2–Si3", "group": "SiH₂(Si)", "length_ang": 2.345, "bond_order": 0.95, "charge": 0.19, "angle_from_the_leaving_atom": 72}, {"atoms": "Si2–Si11", "group": "SiH₂(Si)", "length_ang": 2.351, "bond_order": 0.93, "charge": 0.16, "angle_from_the_leaving_atom": 74}, {"atoms": "Si2–O18", "group": "OH", "length_ang": 1.671, "bond_order": 0.73, "charge": -0.84, "hydrogen_bonds_accepted": 1, "angle_from_the_leaving_atom": 92}], "other_changing_bonds": [{"atoms": "Si10–H39", "length_ang": 2.381, "bond_order": 0.09}, {"atoms": "O17–H41", "length_ang": 1.031, "bond_order": 0.64}, {"atoms": "O18–H41", "length_ang": 1.507, "bond_order": 0.18}]}, {"point": "the products' complex", "molecules": "Si₁₀H₁₇OF + H₃PO₄ + 3 H₂O", "free_energy_at_25_C_kJ_per_mol": {"ωB97M-V": -54.5, "PBE0-D3(BJ)": -34.6, "r²SCAN-D4": -47.7, "LC-ωPBE-D3(BJ)": -43.2, "ωB97M-V in C-PCM": -48.0}, "energy_without_thermal_terms_by_ωB97M-V_kJ_per_mol": -103.7, "centre": "Si2", "centre's_charge": 1.1, "centre's_neighbours": [{"atoms": "Si2–Si10", "group": "SiH₃(Si), which leaves", "length_ang": 5.766, "bond_order": 0, "charge": 0.41}, {"atoms": "Si2–F1", "group": "F", "length_ang": 1.652, "bond_order": 0.59, "charge": -0.57, "hydrogen_bonds_accepted": 1}, {"atoms": "Si2–Si3", "group": "SiH₂(Si)", "length_ang": 2.345, "bond_order": 0.94, "charge": 0.19}, {"atoms": "Si2–Si11", "group": "SiH₂(Si)", "length_ang": 2.35, "bond_order": 0.93, "charge": 0.17}, {"atoms": "Si2–O18", "group": "OH", "length_ang": 1.642, "bond_order": 0.79, "charge": -0.88, "hydrogen_bonds_accepted": 1}]}], "barrier": {"at_25_C_kJ_per_mol": {"ωB97M-V": 107.0, "PBE0-D3(BJ)": 106.1, "r²SCAN-D4": 104.6, "LC-ωPBE-D3(BJ)": 119.5, "ωB97M-V in C-PCM": 110.5}, "range_over_the_methods_kJ_per_mol": 14.9, "that_range_as_percent_of_ωB97M-V's_barrier": 14, "by_ωB97M-V_it_runs": "from the separate reactants to saddle 2", "its_parts_by_ωB97M-V_kJ_per_mol": {"energy_in_a_vacuum": 44.3, "the_continuum": 11.4, "zero_point_energy": -7.0, "thermal_enthalpy": -0.6, "minus_T_times_entropy": 59.0}, "the_same_rise_by_the_structures'_B3LYP-D4_kJ_per_mol": 124.9}, "rates": [{"celsius": 25, "barrier_by_ωB97M-V_kJ_per_mol": 107.0, "log10_of_the_rate_per_second_with_1_mol_per_L_of_etchant": {"ωB97M-V": -6.0, "PBE0-D3(BJ)": -5.8, "r²SCAN-D4": -5.5, "LC-ωPBE-D3(BJ)": -8.1, "ωB97M-V in C-PCM": -6.6}, "log10_of_the_dilute_rate_constant_from_the_separate_reactants_by_ωB97M-V_L_per_mol_s": -6.0}, {"celsius": 80, "barrier_by_ωB97M-V_kJ_per_mol": 118.7, "log10_of_the_rate_per_second_with_1_mol_per_L_of_etchant": {"ωB97M-V": -4.7, "PBE0-D3(BJ)": -4.6, "r²SCAN-D4": -4.3, "LC-ωPBE-D3(BJ)": -6.5, "ωB97M-V in C-PCM": -5.2}}, {"celsius": 160, "barrier_by_ωB97M-V_kJ_per_mol": 135.9, "log10_of_the_rate_per_second_with_1_mol_per_L_of_etchant": {"ωB97M-V": -3.4, "PBE0-D3(BJ)": -3.3, "r²SCAN-D4": -3.1, "LC-ωPBE-D3(BJ)": -4.9, "ωB97M-V in C-PCM": -3.9}}], "another_path": {"mechanism": "associative: the centre takes a new group, and the bond breaks afterwards", "points": ["the reactants' complex", {"point": "saddle 3", "what": "Between the two ends of its descents, Si2–O18 forms and H43 moves from O18 to O19.", "unstable_mode_per_cm": "472i", "that_mode_mostly_changes": ["O18–H43", "O19–H43"], "free_energy_at_25_C_kJ_per_mol": {"ωB97M-V": 89.2, "PBE0-D3(BJ)": 86.0, "r²SCAN-D4": 79.3, "LC-ωPBE-D3(BJ)": 91.0, "ωB97M-V in C-PCM": 96.1}, "energy_without_thermal_terms_by_ωB97M-V_kJ_per_mol": 38.5, "centre": "Si2", "centre's_charge": 0.68, "centre's_neighbours": [{"atoms": "Si2–Si10", "group": "SiH₂(Si), which leaves", "length_ang": 2.352, "bond_order": 0.95, "charge": 0.19}, {"atoms": "Si2–F1", "group": "F", "length_ang": 1.71, "bond_order": 0.51, "charge": -0.57, "hydrogen_bonds_accepted": 2, "angle_from_the_leaving_atom": 119}, {"atoms": "Si2–Si3", "group": "SiH₂(Si)", "length_ang": 2.44, "bond_order": 0.83, "charge": 0.1, "angle_from_the_leaving_atom": 97}, {"atoms": "Si2–Si11", "group": "SiH₂(Si)", "length_ang": 2.354, "bond_order": 0.94, "charge": 0.19, "angle_from_the_leaving_atom": 120}, {"atoms": "Si2–O18", "group": "OH", "length_ang": 2.026, "bond_order": 0.33, "charge": -0.77, "hydrogen_bonds_accepted": 2, "angle_from_the_leaving_atom": 91}], "other_changing_bonds": [{"atoms": "O18–H43", "length_ang": 1.281, "bond_order": 0.36}, {"atoms": "O19–H43", "length_ang": 1.153, "bond_order": 0.48}], "other_imaginary_modes_counted_as_real_per_cm": ["61i", "3i"]}, {"point": "intermediate 2", "what": "an adduct", "molecules": "Si₁₀H₁₆OF⁻ + H₄PO₄⁺ + 3 H₂O", "free_energy_at_25_C_kJ_per_mol": {"ωB97M-V": 74.1, "PBE0-D3(BJ)": 69.6, "r²SCAN-D4": 65.7, "LC-ωPBE-D3(BJ)": 73.0, "ωB97M-V in C-PCM": 75.7}, "energy_without_thermal_terms_by_ωB97M-V_kJ_per_mol": 25.7, "centre": "Si2", "centre's_charge": 0.68, "centre's_neighbours": [{"atoms": "Si2–Si10", "group": "SiH₂(Si), which leaves", "length_ang": 2.447, "bond_order": 0.83, "charge": 0.06}, {"atoms": "Si2–F1", "group": "F", "length_ang": 1.993, "bond_order": 0.25, "charge": -0.62, "hydrogen_bonds_accepted": 1, "angle_from_the_leaving_atom": 176}, {"atoms": "Si2–Si3", "group": "SiH₂(Si)", "length_ang": 2.35, "bond_order": 0.94, "charge": 0.2, "angle_from_the_leaving_atom": 96}, {"atoms": "Si2–Si11", "group": "SiH₂(Si)", "length_ang": 2.35, "bond_order": 0.94, "charge": 0.2, "angle_from_the_leaving_atom": 96}, {"atoms": "Si2–O18", "group": "OH", "length_ang": 1.739, "bond_order": 0.64, "charge": -0.8, "hydrogen_bonds_accepted": 2, "angle_from_the_leaving_atom": 95}], "imaginary_modes_counted_as_real_per_cm": ["69i"]}, {"point": "held point 1", "what": "No lower saddle was found for this part, in which Si2–Si10 breaks. In its place this is the structure relaxed with Si2–Si10 held apart, from which DFT falls to the bonded side when it's let go.", "force_left_on_that_bond_eV_per_ang": 0.02, "free_energy_at_25_C_kJ_per_mol": {"ωB97M-V": 109.0, "PBE0-D3(BJ)": 109.7, "r²SCAN-D4": 104.7, "LC-ωPBE-D3(BJ)": 126.8, "ωB97M-V in C-PCM": 113.5}, "energy_without_thermal_terms_by_ωB97M-V_kJ_per_mol": 58.7, "centre": "Si2", "centre's_charge": 1.11, "centre's_neighbours": [{"atoms": "Si2–Si10", "group": "SiH₂(Si), which leaves", "length_ang": 3.819, "bond_order": 0.05, "charge": -0.3}, {"atoms": "Si2–F1", "group": "F", "length_ang": 1.652, "bond_order": 0.6, "charge": -0.57, "hydrogen_bonds_accepted": 1, "angle_from_the_leaving_atom": 158}, {"atoms": "Si2–Si3", "group": "SiH₂(Si)", "length_ang": 2.367, "bond_order": 0.93, "charge": 0.15, "angle_from_the_leaving_atom": 81}, {"atoms": "Si2–Si11", "group": "SiH₂(Si)", "length_ang": 2.366, "bond_order": 0.93, "charge": 0.17, "angle_from_the_leaving_atom": 87}, {"atoms": "Si2–O18", "group": "OH", "length_ang": 1.67, "bond_order": 0.7, "charge": -0.86, "hydrogen_bonds_accepted": 1, "angle_from_the_leaving_atom": 57}]}, {"point": "intermediate 3", "what": "an intermediate with the bond broken and a new group on the centre", "molecules": "Si₁₀H₁₆OF⁻ + H₄PO₄⁺ + 3 H₂O", "free_energy_at_25_C_kJ_per_mol": {"ωB97M-V": 106.6, "PBE0-D3(BJ)": 103.4, "r²SCAN-D4": 96.6, "LC-ωPBE-D3(BJ)": 122.9, "ωB97M-V in C-PCM": 112.3}, "energy_without_thermal_terms_by_ωB97M-V_kJ_per_mol": 60.0, "centre": "Si2", "centre's_charge": 1.13, "centre's_neighbours": [{"atoms": "Si2–Si10", "group": "SiH₂(Si), which leaves", "length_ang": 4.139, "bond_order": 0, "charge": -0.24}, {"atoms": "Si2–F1", "group": "F", "length_ang": 1.652, "bond_order": 0.6, "charge": -0.57, "hydrogen_bonds_accepted": 1, "angle_from_the_leaving_atom": 145}, {"atoms": "Si2–Si3", "group": "SiH₂(Si)", "length_ang": 2.364, "bond_order": 0.92, "charge": 0.15, "angle_from_the_leaving_atom": 93}, {"atoms": "Si2–Si11", "group": "SiH₂(Si)", "length_ang": 2.364, "bond_order": 0.93, "charge": 0.17, "angle_from_the_leaving_atom": 90}, {"atoms": "Si2–O18", "group": "OH", "length_ang": 1.651, "bond_order": 0.74, "charge": -0.88, "hydrogen_bonds_accepted": 1, "angle_from_the_leaving_atom": 43}]}, {"point": "saddle 4", "what": "Between the two ends of its descents, H40 moves from O16 to O18 and H42 moves from O18 to Si10.", "unstable_mode_per_cm": "432i", "that_mode_mostly_changes": ["Si10–H42", "O18–H42"], "free_energy_at_25_C_kJ_per_mol": {"ωB97M-V": 105.3, "PBE0-D3(BJ)": 99.6, "r²SCAN-D4": 90.4, "LC-ωPBE-D3(BJ)": 118.9, "ωB97M-V in C-PCM": 110.9}, "energy_without_thermal_terms_by_ωB97M-V_kJ_per_mol": 65.4, "note": "By ωB97M-V, with the thermal terms, it lies under a neighbouring minimum, and so is no barrier from that side.", "centre": "Si2", "centre's_charge": 1.14, "centre's_neighbours": [{"atoms": "Si2–Si10", "group": "SiH₂(Si), which leaves", "length_ang": 4.127, "bond_order": 0, "charge": -0.17}, {"atoms": "Si2–F1", "group": "F", "length_ang": 1.656, "bond_order": 0.59, "charge": -0.57, "hydrogen_bonds_accepted": 1, "angle_from_the_leaving_atom": 144}, {"atoms": "Si2–Si3", "group": "SiH₂(Si)", "length_ang": 2.364, "bond_order": 0.92, "charge": 0.15, "angle_from_the_leaving_atom": 94}, {"atoms": "Si2–Si11", "group": "SiH₂(Si)", "length_ang": 2.365, "bond_order": 0.93, "charge": 0.16, "angle_from_the_leaving_atom": 90}, {"atoms": "Si2–O18", "group": "OH", "length_ang": 1.642, "bond_order": 0.76, "charge": -0.89, "hydrogen_bonds_accepted": 1, "angle_from_the_leaving_atom": 41}], "other_changing_bonds": [{"atoms": "Si10–H42", "length_ang": 1.948, "bond_order": 0.4}, {"atoms": "O16–H40", "length_ang": 1.049, "bond_order": 0.6}, {"atoms": "O18–H40", "length_ang": 1.446, "bond_order": 0.22}, {"atoms": "O18–H42", "length_ang": 1.129, "bond_order": 0.49}]}, "the products' complex"], "barrier_at_25_C_kJ_per_mol": {"ωB97M-V": 109.0, "PBE0-D3(BJ)": 109.7, "r²SCAN-D4": 104.7, "LC-ωPBE-D3(BJ)": 126.8, "ωB97M-V in C-PCM": 113.5}}, "net_reaction": {"about": "That bond's reaction with the neutral reagent, between separate molecules in the continuum with no explicit water, each at 1 mol/L but for water, which is pure. Against eight measured equilibria, ωB97M-V's net reactions are 28 kJ/mol (109%) too favourable for the four in which HF replaces a borate's OH, and 6 (47%) off on average for the rest.", "smiles": "F[Si]12[SiH2][SiH]3[SiH2][SiH]([SiH2][SiH]([SiH2]3)[SiH2]1)[SiH2]2 + O >> O[Si]1(F)[SiH2][SiH]2[SiH2][SiH]([SiH3])[SiH2][SiH]([SiH2]2)[SiH2]1", "free_energy_at_25_C_kJ_per_mol": {"ωB97M-V": -60.0, "PBE0-D3(BJ)": -38.3, "r²SCAN-D4": -51.3, "LC-ωPBE-D3(BJ)": -45.9, "CCSD(T)": -49.3, "ωB97M-V in C-PCM": -61.3}, "energy_without_thermal_terms_by_ωB97M-V_kJ_per_mol": -82.3}, "other_saddles_or_held_points": {"about": "These are the structures' own B3LYP-D4 energies, with no thermal terms, above the reactants' complex. None is on the paths above.", "list": [{"between": ["the reactants' complex", "an adduct"], "is_a_saddle": true, "energy_kJ_per_mol": 63.8, "changing_bonds_ang": ["Si–O 1.91", "O–H 1.85", "O–H 1.51", "O–H 1.04"]}, {"between": ["the reactants' complex", "intermediate 3"], "is_a_saddle": false, "energy_kJ_per_mol": 118.1, "changing_bonds_ang": ["Si–Si 4.21"]}, {"between": ["an adduct", "a side reaction's product"], "is_a_saddle": false, "energy_kJ_per_mol": 120.6, "changing_bonds_ang": ["Si–Si 5.02"]}]}, "starts_in_the_search": 8877, "series": ["A bond at a corner of a ten-atom cage cut from silicon and capped with H, as on a (111) face, in which what changes is the centre's groups", "Si–Si bonds of a centre with F in cages cut from silicon, in which what changes is the site", "SiF–Si at a corner of a ten-atom cage cut from silicon and capped with H, as on a (111) face with each etchant"], "structures_ang": {"the separate cluster": ["F 1.876 -2.134 2.765", "Si 1.092 -1.247 1.609", "Si -1.159 -1.917 1.536", "Si -2.263 -0.641 -0.101", "Si -1.252 -1.003 -2.188", "Si 1.004 -0.361 -2.099", "Si 1.149 1.914 -1.541", "Si 0.135 2.288 0.543", "Si -2.117 1.635 0.453", "Si 1.247 1.026 2.183", "Si 2.115 -1.638 -0.469", "H -1.791 -1.705 2.868", "H -1.241 -3.365 1.202", "H -3.694 -1.060 -0.152", "H -1.957 -0.202 -3.227", "H -1.356 -2.441 -2.560", "H 1.651 -0.600 -3.421", "H 0.465 2.729 -2.583", "H 2.577 2.332 -1.489", "H 0.230 3.733 0.900", "H -2.766 1.877 1.772", "H -2.832 2.444 -0.571", "H 0.624 1.248 3.517", "H 2.680 1.425 2.260", "H 2.031 -3.086 -0.804", "H 3.552 -1.252 -0.402"], "the reactants' complex": ["F -3.351 0.641 -0.222", "Si -2.255 -0.510 0.279", "Si -1.098 -1.300 -1.605", "Si 0.500 -2.860 -0.873", "Si -0.620 -4.645 0.163", "Si -1.822 -3.856 2.019", "Si -0.347 -2.849 3.544", "Si 0.778 -1.065 2.509", "Si 1.984 -1.926 0.689", "Si -0.833 0.509 1.842", "Si -3.412 -2.279 1.302", "O -1.786 1.918 -4.097", "O 1.713 1.441 -1.144", "P 1.269 2.655 -2.049", "O 0.823 2.156 -3.374", "O 2.488 3.628 -2.196", "O 0.195 3.473 -1.250", "O -2.278 2.913 -1.625", "O 3.685 4.319 -0.017", "O 2.735 2.065 1.241", "H -0.464 -0.177 -2.334", "H -2.066 -1.973 -2.514", "H 1.258 -3.364 -2.055", "H 0.368 -5.665 0.609", "H -1.552 -5.292 -0.802", "H -2.536 -4.987 2.679", "H 0.641 -3.859 4.015", "H -1.105 -2.356 4.727", "H 1.709 -0.426 3.483", "H 2.841 -0.886 0.065", "H 2.873 -3.011 1.193", "H -1.641 0.915 3.025", "H -0.215 1.726 1.259", "H -4.195 -1.766 2.460", "H -4.353 -2.899 0.329", "H -2.243 2.540 -2.544", "H -0.816 1.997 -3.913", "H 2.055 1.661 -0.229", "H -1.962 2.547 -4.813", "H 2.974 3.918 -1.345", "H -2.677 2.213 -1.080", "H -0.789 3.192 -1.350", "H 3.483 3.539 0.551", "H 4.650 4.333 -0.108", "H 3.305 1.377 1.621", "H 2.089 2.276 1.935"], "saddle 1": ["F -1.033 1.555 1.474", "Si -0.563 -0.023 0.831", "Si -0.560 -0.717 3.129", "Si 0.994 -2.391 3.695", "Si 3.132 -1.709 3.017", "Si 3.130 -1.343 0.701", "Si 2.483 -3.298 -0.420", "Si 0.348 -3.927 0.315", "Si 0.464 -4.394 2.606", "Si -1.168 -2.171 -0.073", "Si 1.641 0.385 0.143", "O -1.215 0.482 -3.173", "O -1.784 5.672 -0.593", "P -1.241 4.204 -0.804", "O -2.307 3.170 -0.969", "O -0.341 3.881 0.450", "O -0.324 4.430 -2.029", "O -1.644 0.647 -0.607", "O -3.140 2.324 -3.480", "O 0.664 2.464 -3.256", "H -1.914 -1.241 3.490", "H -0.304 0.419 4.064", "H 0.987 -2.597 5.175", "H 3.516 -0.452 3.719", "H 4.147 -2.745 3.364", "H 4.499 -0.942 0.256", "H 2.469 -3.046 -1.889", "H 3.465 -4.389 -0.161", "H -0.100 -5.139 -0.433", "H -0.848 -4.908 3.091", "H 1.491 -5.437 2.883", "H -2.482 -2.591 0.504", "H -1.381 -2.123 -1.552", "H 2.139 1.659 0.737", "H 1.691 0.557 -1.338", "H -1.232 -0.312 -3.728", "H -1.997 1.041 -3.431", "H -2.349 5.794 0.190", "H -1.907 1.616 -0.649", "H -0.568 3.029 0.907", "H 0.074 3.590 -2.510", "H -1.442 0.390 -1.559", "H -2.939 2.705 -2.594", "H -4.065 2.039 -3.430", "H 1.465 2.154 -2.804", "H 0.049 1.687 -3.258"], "intermediate 1": ["F 0.447 -1.553 -1.608", "Si 0.616 -0.567 -0.114", "Si -1.682 -0.040 -0.145", "Si -2.791 -0.844 1.766", "Si -2.125 -3.043 2.244", "Si 0.149 -3.114 2.820", "Si 0.588 -1.630 4.578", "Si 0.071 0.525 3.818", "Si -2.258 0.568 3.559", "Si 1.119 0.973 1.756", "Si 1.487 -2.456 1.001", "O 2.654 2.818 -0.808", "O -0.494 -0.097 -5.083", "P 0.308 1.005 -4.345", "O -0.701 1.695 -3.373", "O 1.559 0.559 -3.657", "O 0.622 1.984 -5.554", "O 1.720 0.394 -1.157", "O 0.123 3.474 -1.736", "O -1.189 -2.061 -3.641", "H -2.390 -0.569 -1.346", "H -1.849 1.441 -0.162", "H -4.264 -0.825 1.519", "H -2.369 -3.911 1.056", "H -2.943 -3.584 3.366", "H 0.510 -4.508 3.216", "H -0.217 -1.969 5.786", "H 2.027 -1.734 4.954", "H 0.476 1.528 4.849", "H -2.734 1.946 3.251", "H -2.937 0.126 4.809", "H 2.585 1.036 2.068", "H 0.749 2.395 1.454", "H 2.836 -2.122 1.550", "H 1.672 -3.633 0.104", "H 2.936 3.193 0.042", "H 0.138 4.347 -2.158", "H -0.805 -0.903 -4.506", "H -0.330 2.399 -2.720", "H 1.633 0.385 -2.193", "H 3.397 2.963 -1.418", "H 2.098 1.287 -0.900", "H 1.267 2.684 -5.353", "H 1.041 3.321 -1.412", "H -2.108 -1.962 -3.344", "H -0.641 -1.924 -2.833"], "saddle 2": ["F -1.535 2.856 1.387", "Si -0.673 1.616 0.686", "Si -0.641 2.290 -1.560", "Si -2.578 1.569 -2.690", "Si -4.262 1.031 -1.146", "Si -3.642 -0.844 0.123", "Si -3.114 -2.645 -1.285", "Si -1.317 -2.019 -2.649", "Si -2.134 -0.307 -4.022", "Si 0.396 -1.163 -1.267", "Si -1.842 -0.246 1.517", "O 3.319 0.479 4.616", "O 4.446 -1.070 0.216", "P 3.524 -0.338 1.204", "O 2.213 -1.136 1.538", "O 4.314 -0.222 2.501", "O 3.112 1.012 0.562", "O 0.842 1.805 1.365", "O 0.877 1.470 4.030", "O 3.961 -1.036 -2.247", "H 0.599 1.906 -2.278", "H -0.678 3.785 -1.524", "H -3.050 2.707 -3.535", "H -5.526 0.744 -1.882", "H -4.525 2.189 -0.244", "H -4.786 -1.210 1.010", "H -4.333 -3.030 -2.054", "H -2.760 -3.814 -0.426", "H -0.988 -3.181 -3.538", "H -3.380 -0.687 -4.749", "H -1.126 0.072 -5.056", "H 1.048 -2.510 -0.977", "H 1.339 -0.734 -2.386", "H -2.445 0.204 2.813", "H -0.964 -1.398 1.841", "H 2.404 0.833 4.454", "H 3.212 -0.283 5.208", "H 4.224 -1.059 -0.809", "H 1.499 -1.093 0.842", "H 3.839 0.085 3.446", "H 2.193 1.381 0.849", "H 0.887 1.700 2.357", "H 0.171 0.853 4.287", "H 0.674 2.295 4.500", "H 2.987 -0.981 -2.367", "H 4.220 -1.876 -2.660"], "the products' complex": ["F 3.469 -0.174 -0.283", "Si 2.238 0.142 0.772", "Si 2.611 2.171 1.887", "Si 0.614 2.578 3.048", "Si 0.188 0.827 4.553", "Si 0.045 -1.234 3.438", "Si -1.711 -1.224 1.871", "Si -2.493 0.892 1.205", "Si -1.101 2.771 1.446", "Si -3.202 0.784 -1.030", "Si 2.013 -1.678 2.240", "O 0.758 2.031 -2.275", "O 1.745 -1.826 -3.600", "P 0.295 -1.378 -3.215", "O 0.076 0.059 -3.804", "O -0.609 -2.301 -4.101", "O 0.024 -1.472 -1.750", "O 0.873 0.352 -0.116", "O 3.325 -2.639 -1.731", "O -3.165 -1.825 -4.112", "H 3.772 2.022 2.804", "H 2.891 3.263 0.916", "H 0.724 3.859 3.804", "H 1.265 0.776 5.580", "H -1.101 1.088 5.253", "H -0.195 -2.317 4.435", "H -2.882 -1.932 2.463", "H -1.289 -2.007 0.680", "H -3.693 1.158 2.053", "H -0.506 3.134 0.132", "H -1.985 3.902 1.848", "H -2.038 0.884 -1.941", "H -3.906 -0.499 -1.311", "H 1.888 -2.957 1.487", "H 3.206 -1.751 3.127", "H 0.800 1.575 -1.401", "H 0.043 2.679 -2.186", "H 2.335 -2.165 -2.840", "H 0.341 0.846 -3.209", "H -1.603 -2.095 -4.086", "H -4.135 1.902 -1.339", "H 0.521 -0.389 -0.704", "H 2.893 -3.241 -1.105", "H 3.549 -1.850 -1.205", "H -3.528 -1.794 -3.211", "H -3.358 -0.948 -4.483"], "saddle 3": ["F 1.125 -0.042 -1.097", "Si -0.041 0.363 0.086", "Si 1.729 1.695 1.110", "Si 1.214 2.899 3.064", "Si 0.472 1.407 4.710", "Si -1.241 0.103 3.782", "Si -3.033 1.471 3.131", "Si -2.295 3.128 1.643", "Si -0.560 4.364 2.622", "Si -1.530 2.132 -0.346", "Si -0.430 -1.070 1.912", "O 2.574 -5.841 -4.317", "O 0.511 -2.878 -3.666", "P 0.944 -3.351 -2.319", "O -0.192 -3.309 -1.237", "O 1.445 -4.818 -2.256", "O 2.156 -2.497 -1.745", "O -1.127 -0.874 -1.094", "O -0.931 -0.643 -3.505", "O 0.779 1.365 -3.615", "H 2.904 0.831 1.453", "H 2.261 2.698 0.133", "H 2.388 3.669 3.574", "H 1.581 0.515 5.153", "H -0.028 2.135 5.911", "H -1.725 -0.894 4.783", "H -3.643 2.109 4.332", "H -4.086 0.641 2.479", "H -3.438 4.029 1.307", "H -0.134 5.440 1.683", "H -1.038 5.020 3.872", "H -2.715 1.713 -1.149", "H -0.810 3.167 -1.143", "H -1.392 -2.166 1.604", "H 0.862 -1.718 2.281", "H 2.006 -5.794 -5.103", "H 3.383 -5.362 -4.564", "H 1.276 1.127 -2.813", "H -0.616 -2.390 -1.130", "H 1.894 -5.196 -3.096", "H -2.061 -0.902 -0.831", "H 1.916 -1.565 -1.541", "H -1.077 -0.706 -2.363", "H -0.403 -1.470 -3.708", "H 1.429 1.334 -4.335", "H -0.303 0.130 -3.653"], "intermediate 2": ["F -0.348 -0.268 -1.693", "Si -0.046 0.617 0.067", "Si -2.060 1.750 -0.357", "Si -3.721 1.139 1.193", "Si -3.776 -1.191 1.469", "Si -1.769 -1.961 2.410", "Si -1.328 -0.824 4.412", "Si -1.097 1.454 3.913", "Si -3.218 2.184 3.230", "Si 0.466 1.747 2.176", "Si 0.028 -1.561 0.949", "O 0.942 2.304 -3.284", "O 1.240 -1.278 -3.223", "P 2.754 -1.324 -2.927", "O 3.546 -0.740 -4.107", "O 3.045 -0.590 -1.589", "O 3.281 -2.769 -2.808", "O 1.379 1.179 -0.756", "O 2.359 -4.233 -0.946", "O 2.952 1.545 -4.870", "H -2.590 1.553 -1.734", "H -1.821 3.215 -0.189", "H -5.050 1.603 0.696", "H -3.998 -1.849 0.150", "H -4.917 -1.564 2.352", "H -1.876 -3.429 2.665", "H -2.429 -1.035 5.394", "H -0.077 -1.366 5.015", "H -0.684 2.195 5.142", "H -3.235 3.661 3.037", "H -4.240 1.852 4.264", "H 1.784 1.306 2.736", "H 0.608 3.229 1.998", "H 1.289 -1.729 1.730", "H 0.031 -2.628 -0.094", "H 1.067 1.885 -2.404", "H 2.925 -4.198 -0.157", "H 0.571 -0.850 -2.536", "H 3.305 0.250 -4.432", "H 2.396 0.139 -1.281", "H 0.113 1.930 -3.620", "H 1.900 1.847 -0.283", "H 2.907 -3.350 -2.038", "H 1.502 -3.877 -0.654", "H 2.206 1.863 -4.282", "H 3.683 2.169 -4.735"], "held point 1": ["F 0.484 -2.282 -1.644", "Si 0.579 -1.319 -0.305", "Si -1.593 -0.431 0.003", "Si -2.509 -0.733 2.146", "Si -1.785 -2.745 3.104", "Si 0.530 -2.634 3.457", "Si 1.095 -0.766 4.764", "Si 0.380 1.269 3.837", "Si -1.939 1.059 3.550", "Si 1.502 1.725 1.809", "Si 1.592 -2.656 1.364", "O -0.353 3.681 -0.780", "O -0.757 1.026 -3.216", "P 0.552 1.755 -3.622", "O 0.482 3.188 -3.085", "O 1.779 0.960 -3.105", "O 0.714 1.881 -5.151", "O 1.651 -0.149 -0.826", "O 0.544 -0.390 -6.257", "O -0.798 -1.420 -4.012", "H -2.470 -1.108 -0.997", "H -1.559 1.016 -0.326", "H -3.993 -0.777 1.977", "H -2.112 -3.898 2.218", "H -2.487 -2.957 4.402", "H 0.978 -3.872 4.163", "H 0.501 -0.993 6.115", "H 2.577 -0.775 4.946", "H 0.542 2.271 4.944", "H -2.511 2.304 2.960", "H -2.632 0.846 4.855", "H 2.803 2.219 2.416", "H 0.865 3.093 1.574", "H 3.016 -2.235 1.474", "H 1.573 -4.056 0.847", "H -0.373 4.640 -0.629", "H 0.128 -0.924 -5.543", "H -0.833 0.045 -3.500", "H 0.159 3.369 -2.099", "H 1.713 0.517 -2.178", "H 0.169 3.315 -0.036", "H 1.742 0.539 -0.077", "H 0.693 0.968 -5.659", "H 1.405 -0.804 -6.427", "H -1.673 -1.821 -4.144", "H -0.368 -1.940 -3.307"], "intermediate 3": ["F 0.496 -2.283 -1.770", "Si 0.413 -1.439 -0.352", "Si -1.857 -0.845 -0.066", "Si -2.516 -0.675 2.181", "Si -1.801 -2.578 3.349", "Si 0.541 -2.568 3.457", "Si 1.259 -0.645 4.600", "Si 0.558 1.394 3.668", "Si -1.752 1.274 3.248", "Si 1.768 1.887 1.705", "Si 1.393 -2.836 1.285", "O -0.696 3.391 -0.521", "O -0.812 1.023 -3.305", "P 0.479 1.869 -3.467", "O 0.214 3.249 -2.852", "O 1.680 1.127 -2.832", "O 0.836 2.126 -4.947", "O 1.362 -0.124 -0.663", "O 0.990 -0.068 -6.213", "O -0.544 -1.362 -4.228", "H -2.682 -1.898 -0.725", "H -2.102 0.444 -0.768", "H -4.010 -0.642 2.171", "H -2.289 -3.814 2.674", "H -2.364 -2.562 4.729", "H 0.998 -3.767 4.224", "H 0.758 -0.802 5.998", "H 2.749 -0.684 4.680", "H 0.666 2.375 4.801", "H -2.179 2.441 2.420", "H -2.521 1.361 4.525", "H 3.083 2.307 2.329", "H 1.185 3.280 1.474", "H 2.868 -2.635 1.246", "H 1.111 -4.239 0.862", "H 0.010 3.289 0.152", "H 0.528 -0.681 -5.597", "H -0.769 0.060 -3.649", "H -0.155 3.292 -1.867", "H 1.528 0.614 -1.946", "H -1.309 2.654 -0.357", "H 1.552 0.550 0.136", "H 0.950 1.258 -5.513", "H 1.897 -0.406 -6.286", "H -1.354 -1.827 -4.493", "H -0.161 -1.885 -3.498"], "saddle 4": ["F 0.543 -2.316 -1.735", "Si 0.443 -1.452 -0.326", "Si -1.838 -0.897 -0.052", "Si -2.483 -0.663 2.194", "Si -1.766 -2.536 3.408", "Si 0.578 -2.532 3.497", "Si 1.306 -0.590 4.598", "Si 0.598 1.431 3.633", "Si -1.712 1.310 3.212", "Si 1.803 1.899 1.663", "Si 1.416 -2.838 1.324", "O -0.730 3.365 -0.529", "O -0.800 0.976 -3.308", "P 0.492 1.828 -3.444", "O 0.193 3.218 -2.861", "O 1.675 1.110 -2.760", "O 0.884 2.070 -4.918", "O 1.360 -0.120 -0.613", "O 1.092 -0.146 -6.146", "O -0.497 -1.422 -4.189", "H -2.659 -1.980 -0.666", "H -2.113 0.367 -0.789", "H -3.977 -0.623 2.197", "H -2.262 -3.787 2.768", "H -2.318 -2.483 4.791", "H 1.037 -3.715 4.287", "H 0.811 -0.712 6.002", "H 2.797 -0.624 4.671", "H 0.720 2.442 4.736", "H -2.132 2.461 2.359", "H -2.475 1.431 4.490", "H 3.147 2.286 2.238", "H 1.244 3.289 1.388", "H 2.893 -2.653 1.283", "H 1.121 -4.245 0.927", "H -0.016 3.287 0.135", "H 0.559 -0.739 -5.570", "H -0.740 0.008 -3.634", "H -0.182 3.268 -1.883", "H 1.511 0.594 -1.861", "H -1.319 2.610 -0.356", "H 1.567 0.604 0.228", "H 0.993 1.200 -5.479", "H 0.649 -0.155 -7.010", "H -1.303 -1.897 -4.449", "H -0.112 -1.930 -3.450"]}, "run_times": ["search by a learned potential (OrbMol-v2) plus a model of solvation (46 atoms): 948 s on 32 vCPUs (AMD EPYC).", "convergence of saddles, with the descents to their ends, by B3LYP-D4 in C-PCM water, in PySCF, 12 runs (46 atoms): 965 to 6,042 s each on 32 vCPUs (AMD EPYC, Intel Xeon).", "relaxation of the lowest candidates by B3LYP-D4 in C-PCM water, in PySCF, 7 runs (46 atoms): 203 to 3,082 s each on 32 vCPUs (AMD EPYC, Intel Xeon).", "vibrations by B3LYP-D4 in C-PCM water, in PySCF, 46 runs (26 to 46 atoms): 810 to 3,372 s each on 32 vCPUs (AMD EPYC, Intel Xeon).", "def2-TZVPD single points in PySCF, in four functionals in SMD water, and in ωB97M-V also in C-PCM and a vacuum, 14 runs (46 atoms): 1,395 to 3,068 s each on 16 vCPUs (AMD EPYC, Intel Xeon).", "search by a learned potential (OrbMol-v2) plus a model of solvation, 3 runs (20 to 29 atoms): 38 to 636 s each on 16 vCPUs (AMD EPYC, Intel Xeon).", "relaxation of the lowest candidates by B3LYP-D4 in C-PCM water, in PySCF, 2 runs (26 to 29 atoms): 123 to 715 s each on 16 vCPUs (AMD EPYC).", "relaxation of the lowest candidates by B3LYP-D4 in C-PCM water, in PySCF (20 atoms): 182 s on 8 vCPUs (AMD EPYC).", "vibrations by B3LYP-D4 in C-PCM water, in PySCF (20 atoms): 343 s on 16 vCPUs (AMD EPYC).", "search by a learned potential (OrbMol-v2) plus a model of solvation (3 atoms): 10 s on 4 vCPUs (AMD EPYC).", "relaxation of the lowest candidates by B3LYP-D4 in C-PCM water, in PySCF (3 atoms): 17 s on 4 vCPUs (AMD EPYC).", "vibrations by B3LYP-D4 in C-PCM water, in PySCF (3 atoms): 7 s on 4 vCPUs (AMD EPYC).", "def2-TZVPD single points in PySCF, in four functionals in SMD water, and in ωB97M-V also in C-PCM and a vacuum, 2 runs (26 to 29 atoms): 487 to 718 s each on 8 vCPUs (AMD EPYC, Intel Xeon).", "def2-TZVPD single points in PySCF, in four functionals in SMD water, and in ωB97M-V also in C-PCM and a vacuum, 2 runs (3 to 20 atoms): 18 to 464 s each on 4 vCPUs (AMD EPYC, Intel Xeon)."]}